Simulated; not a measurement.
{"formula": "Mg4IrPt3", "space_group": "P4/mmm", "property": "electric field gradients and quadrupole couplings", "method": {"name": "r²SCAN", "program": "dft", "known_error": "These runs use's own PAW data, which differ from the ground state's."}, "notes": ["The gradients are for atoms at rest. Vzz is the tensor's principal value of largest size. A coupling is the size of eQVzz/h, for the isotope's tabulated quadrupole moment Q (Stone, IAEA, INDC(NDS)-0833, 2021). A site's number counts its element's sites in the structure's order.", "Spin–orbit coupling is left out, which can move the gradients at and beside Ir and Pt. In our tests it moved some heavy elements' by next to nothing, and Bi's in Bi₂Se₃ by over half."], "caution": "The crystal's structure or ground state is in some doubt; see the notes after the results.", "structure": {"cell": {"a": 3.149, "c": 12.268}, "sites": [["Mg", "2g", 0, 0, 0.1205], ["Mg", "2g", 0, 0, 0.3739], ["Ir", "1c", 0.5, 0.5, 0], ["Pt", "1d", 0.5, 0.5, 0.5], ["Pt", "2h", 0.5, 0.5, 0.2488]], "relaxed_in": "r²SCAN", "starting_structure": "a calculated one from the Alexandria database"}, "values": {"sites": {"Mg1": {"Vzz_1e21_V_per_m2": 0.19, "asymmetry": 0.0, "isotope": "25Mg", "quadrupole_coupling_size_MHz": 0.91, "highest_NQR_line_MHz": 0.273}, "Mg2": {"Vzz_1e21_V_per_m2": 0.25, "asymmetry": 0.0, "isotope": "25Mg", "quadrupole_coupling_size_MHz": 1.21, "highest_NQR_line_MHz": 0.363}, "Ir": {"Vzz_1e21_V_per_m2": 4.99, "asymmetry": 0.0, "Vzz_axis": "along c", "isotope": "191Ir", "quadrupole_coupling_size_MHz": 98.5, "highest_NQR_line_MHz": 49.3}, "Pt1": {"Vzz_1e21_V_per_m2": -7.6, "asymmetry": 0.0}, "Pt2": {"Vzz_1e21_V_per_m2": -9.02, "asymmetry": 0.0}}}, "ground_state": {"method": "r²SCAN", "program": "dft", "energy_above_hull_meV_per_atom": 26, "magnetic_order": "none"}, "notes_on_the_results": {"notes": ["By Löwdin's projections in the DFT code, Ir's d orbitals hold 8.63 electrons, and dxy + dx²−y² − (dxz + dyz)/2 − dz² is +0.01, with z along the axis of Vzz. These counts move charge from anions to cations, so they compare only between sites with like neighbours, and to about 0.03 electron. A positive imbalance makes Vzz more positive, but uneven p orbitals, which aren't counted, often outweigh it.", "The gradient at Pt1 and Pt2 is what is left of large parts that cancel.", "The gradient at Ir is less sure than the known error says.", "At Mg1, Mg2, Pt1 and Pt2, a coarser mesh of k-points may change the gradient by up to a quarter, or by 0.04 × 10²¹ V/m² where it is small.", "We haven't compared a gradient at Pt1 and Pt2 with measurement, so the known error doesn't cover it.", "The remaining notes are on the crystal's structure and ground state.", "Another structure of this formula, one built by analogy with a form of Li₃Mg₄Ir, in space group P4/mmm too but with its atoms arranged differently, lies 13 meV per atom below the crystal."]}, "run_times": {"this_property": ["r²SCAN single point with electric field gradients (8 atoms, 3,240 k-points): 96 s on 4 vCPUs (Intel Xeon).", "r²SCAN single point with electric field gradients on a coarser k-mesh as a check (8 atoms, 1,536 k-points): 40 s on 4 vCPUs (Intel Xeon).", "r²SCAN single point (8 atoms, 726 k-points): 19 s on 4 vCPUs (AMD EPYC).", "Together these used 10 vCPU-minutes."]}}